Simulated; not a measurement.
{"formula": "Ag2Ga2Te3Se", "space_group": "C2", "property": "surface energy and band edges", "of": {"face": "(1 1 0)", "terminations": ["Se, with Ga at 0.50 Å beneath it as cut", "Ag, with Te at 0.74 Å beneath it as cut"]}, "method": {"name": "r²SCAN+rVV10 on a slab, with HSE06 for the band edges that are marked so", "program": "dft", "known_error": "In our tests on ten faces, ionisation energies were on average 0.4 eV off in HSE06 and 0.8 in r²SCAN, and up to 1.1 and 1.7 too low (MgO), and seven faces' affinities 0.3 and 0.4 eV off on average, and up to 0.9 and 1.2; the surface energy is untested."}, "notes": ["The cut breaks 4.8 Ag–Se (2.65 Å), 2.4 Ag–Te (2.76 Å) and 2.4 Ga–Te (2.62 Å) bonds per nm², for the two new faces together.", "The slab's two sides differ, so its energy and stress are their means, and any pair of numbers is in the order of the terminations.", "The slab is bare and stoichiometric. A learned potential (PET-OMat) chose its cut and starting positions, from which r²SCAN+rVV10 relaxed it, with its middle held. A reconstruction may have been missed.", "The remaining notes are on the crystal's structure and ground state.", "r²SCAN+rVV10 puts Cu's and Ag's filled d levels too high, so such a compound's gap is typically 0.6 to 1.1 eV too narrow, and can close.", "With spin–orbit coupling a gap in r²SCAN+rVV10 is usually too narrow, so it needn't be nearer the real one than the gap without."], "caution": "Some of these results are doubtful; see the notes after them.", "structure": {"cell": {"a": 13.197, "b": 6.291, "c": 6.198, "beta": 117.02}, "sites": [["Ag", "4c", 0.1179, 0, 0.857], ["Ga", "4c", 0.1218, 0.4778, 0.3822], ["Te", "2a", 0, 0.7118, 0], ["Te", "4c", 0.2499, 0.7345, 0.7341], ["Se", "2b", 0, 0.2663, 0.5]], "relaxed_in": "r²SCAN+rVV10", "starting_structure": "a calculated one from the Open Quantum Materials Database", "slab": {"atoms": 32, "thickness_A": 22.2, "surface_cell": {"a": 6.2, "b": 7.31, "gamma": 114.2}}}, "values": {"mean_surface_energy_J_per_m2": 0.44, "ionisation_energy_eV": [5.37, 5.02], "electron_affinity_eV": [4.6, 4.25], "ionisation_energy_hse06_eV": [5.64, 5.27], "electron_affinity_hse06_eV": [4.38, 4.01], "mean_tensile_surface_stress_averaged_over_directions_N_per_m": 0.0, "outer_atoms_move_out_from_slab_middle_A": [{"Se": -0.18}, {"Ag": -0.96}]}, "ground_state": {"method": "r²SCAN+rVV10", "program": "dft", "energy_above_hull_meV_per_atom": 9, "magnetic_order": "none"}, "notes_on_the_results": {"notes": ["Relaxing forms new Ag–Ag bonds of 2.90 Å.", "It moves Ag atoms by up to 1.3 Å, so the values are of a face that has rearranged, and may no longer end as it was cut.", "The values leave out spin–orbit coupling, which takes the crystal's gap from 0.77 to 0.63 eV, and can move both band edges.", "Another cut of this face gives 0.42 J/m², as the mean of its two sides."]}, "run_times": {"this_property": ["The learned potential PET-OMat, first guess at the structure, which DFT may not use (8 atoms): 9 s on 4 vCPUs (AMD EPYC).", "The learned potential PET-OMat, screening and relaxations of candidate slabs, 3 runs (at most 128 atoms): from 65 s (1 face) to 4.7 min (15 faces) on 16 vCPUs (AMD EPYC), summing to 7.1 min.", "r²SCAN+rVV10 single point, 11 runs (cell with vacuum): from 20 s (24 atoms, 9 k-points) to 68 s (40 atoms, 16 k-points) on 16 vCPUs (AMD EPYC), summing to 6.9 min.", "r²SCAN+rVV10 single point, 10 runs: from 20 s (8 atoms, 140 k-points) to 3.5 min (40 atoms, 16 k-points, cell with vacuum) on 4 vCPUs, summing to 16 min.", "r²SCAN+rVV10 single point, 2 runs (32 atoms, 20 k-points, cell with vacuum): 4 to 5 s each on one H100 GPU.", "r²SCAN+rVV10 relaxation in a fixed cell, 2 runs (24 atoms, 16 k-points, cell with vacuum, 6 steps): 5 to 6 s each on one H100 GPU.", "r²SCAN+rVV10 relaxation in a fixed cell, 6 runs (cell with vacuum): from 50 s (24 atoms, 16 k-points, 4 steps) to 92 s (40 atoms, 12 k-points, 6 steps) on 16 vCPUs (AMD EPYC), summing to 7.1 min.", "r²SCAN+rVV10 relaxation in a fixed cell, 2 runs (24 atoms, 12 k-points, cell with vacuum): 2.8 min (6 steps) and 4.3 min (5 steps) on 4 vCPUs (Intel Xeon).", "r²SCAN+rVV10 single point with band energies, 5 runs (bands at 20 k-points, cell with vacuum): from 69 s (32 atoms, 20 k-points) to 2.1 min (40 atoms, 16 k-points) on 16 vCPUs (AMD EPYC), summing to 8.5 min.", "r²SCAN+rVV10 single point with band energies (8 atoms, 75 k-points, bands at 1 k-point): 8 s on 4 vCPUs (AMD EPYC 9R45).", "HSE06 single point with band energies (8 atoms, 75 k-points, bands at 1 k-point): 36 s on 16 vCPUs (AMD EPYC).", "HSE06 single point, 6 runs: from 1.7 min (8 atoms, 75 k-points) to 22 min (24 atoms, 9 k-points, cell with vacuum) on 16 vCPUs (AMD EPYC), summing to 80 min.", "Together these used 31 vCPU-hours and 20 s of an H100.", "These runs were for 5 cuts of its faces together."]}}